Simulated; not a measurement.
{"formula": "LaCo3O6", "space_group": "C2/m", "property": "lattice thermal conductivity", "of": {"temperature_K": 300}, "method": {"name": "the phonons' Boltzmann equation with three-phonon, four-phonon and isotope scattering, and wave-like tunnelling between branches, on forces from r²SCAN+U", "program": "The DFT code, phono3py 4.13 and FourPhonon 1.3, with our own scripts for the force constants", "known_error": "In our test of r²SCAN near 300 K on 44 crystals that are bonded in three dimensions, it lay typically 13% above single crystals' measured values and 50% above polycrystals', and one in ten was off by a factor of 2."}, "notes": ["The conductivity is a mean over directions, for the perfect lattice as it is at 0 K, whether or not that survives to this temperature.", "The force constants were fitted to the forces in 142 randomly displaced supercells, with Born charges found by perturbation theory with r²SCAN+U.", "The strongest bonds set the cubic forces' share, which says little of a loosely held atom.", "The carriers' medians are weighted by the heat that each mode carries, and that of the free path needn't be the product of the other two. These medians follow whichever modes still carry the heat, so more scattering can raise them.", "The carriers' speed along a direction is only its part that way, and the figures that name no direction are of the mean.", "Branches are counted from the lowest at each wavevector.", "The phonons' mesh has 990 wavevectors, and a listed mode's share of the heat is that of all its equivalent wavevectors together. The modes nearest Γ also stand for the longer waves that the mesh misses, so their shares, and those of the lowest frequencies, depend on the mesh.", "Tunnelling between branches is in the conductivity, and is left out of the shares of the heat and of the medians.", "The grains' walls are taken to scatter every phonon. The values by axis within one grain include tunnelling.", "The crystal is taken as perfectly ordered, and any mixing of its elements on one kind of site, as in a solid solution, would usually lower the conductivity, and greatly if their masses differ widely.", "An element's sites are numbered in the order in which the structure lists them.", "Wavevectors q are in the reciprocal axes of the conventional cell. After ≡ comes the shortest equivalent one.", "The remaining notes are on the crystal's structure and ground state.", "In a compound of low-spin Fe, Co or Ni without moments, the gap in r²SCAN+U can be too wide as well as too narrow."], "structure": {"cell": {"a": 4.897, "b": 8.479, "c": 5.813, "beta": 106.19}, "sites": [["La", "2a", 0, 0, 0], ["Co", "2d", 0, 0.5, 0.5], ["Co", "4h", 0, 0.1679, 0.5], ["O", "4i", 0.2261, 0, 0.6787], ["O", "8j", 0.2262, 0.3332, 0.6801]], "relaxed_in": "r²SCAN+U (U = 2.3 eV on Co)", "starting_structure": "a guess, made by putting other elements into another crystal's structure, and relaxing or resizing it with learned potentials"}, "values": {"conductivity_W_per_m_K": 30, "conductivity_by_axis_W_per_m_K": {"a": 44, "b": 35, "c": 14}, "principal_conductivities_W_per_m_K": [12, 35, 44], "isotopically_pure_conductivity_W_per_m_K": 30, "conductivity_in_100_nm_grains_W_per_m_K": 20, "conductivity_by_axis_within_one_100_nm_grain_W_per_m_K": {"a": 30, "b": 25, "c": 7.7}, "frequency_below_which_heat_is_carried_in_100_nm_grains_cm-1": {"50%": 221, "90%": 359}, "percent_of_heat_by_the_lowest_three_branches_in_100_nm_grains": 23, "lattice_thermal_diffusivity_mm2_per_s": 12, "isochoric_heat_capacity_MJ_per_m3_K": 2.52, "heat_carriers": {"median_free_path_nm": 34, "median_speed_km_per_s": 4.1, "median_lifetime_ps": 7.7, "percent_of_heat_capacity_that_carries_half_the_heat": 5.5}, "heat_carriers_along_the_best_direction": {"median_speed_km_per_s": 3.5, "median_lifetime_ps": 7.4, "percent_of_heat_capacity_that_carries_half_the_heat": 4.0}, "heat_carriers_along_the_worst_direction": {"median_speed_km_per_s": 3.0, "median_lifetime_ps": 22, "percent_of_heat_capacity_that_carries_half_the_heat": 0.26}, "frequency_below_which_heat_is_carried_cm-1": {"50%": 187, "90%": 346}, "percent_of_heat_by_frequency_cm-1": {"0 to 50": 15, "50 to 100": 15, "100 to 150": 11, "150 to 200": 10, "200 to 250": 15, "250 to 300": 11, "300 to 350": 13, "350 to 400": 6, "over 400": 3}, "percent_of_heat_by_branch": {"1": 11, "2": 11, "3": 13, "4": 9, "5": 10, "6": 10, "7 to 30": 36}, "modes_that_carry_the_most_heat": [{"branch": 3, "at": "q = (1/11, 0, 0)", "equivalent_wavevectors": 2, "frequency_cm-1": 44, "speed_km_per_s": 6.8, "lifetime_ps": 100, "percent_of_heat": 1.8}, {"branch": 2, "at": "q = (1/11, 0, −1/9)", "equivalent_wavevectors": 2, "frequency_cm-1": 31, "speed_km_per_s": 4.3, "lifetime_ps": 200, "percent_of_heat": 1.6}, {"branch": 3, "at": "q = (0, 0, 1/9)", "equivalent_wavevectors": 2, "frequency_cm-1": 44, "speed_km_per_s": 6.6, "lifetime_ps": 88, "percent_of_heat": 1.6}, {"branch": 2, "at": "q = (0, 1/5, 1/9)", "equivalent_wavevectors": 4, "frequency_cm-1": 42, "speed_km_per_s": 4.1, "lifetime_ps": 70, "percent_of_heat": 1.0}, {"branch": 3, "at": "q = (0, 1/5, 0)", "equivalent_wavevectors": 2, "frequency_cm-1": 57, "speed_km_per_s": 6.5, "lifetime_ps": 44, "percent_of_heat": 1.0}, {"branch": 1, "at": "q = (1/11, 0, −1/9)", "equivalent_wavevectors": 2, "frequency_cm-1": 27, "speed_km_per_s": 3.7, "lifetime_ps": 160, "percent_of_heat": 0.9}, {"branch": 1, "at": "q = (0, 1/5, 1/9)", "equivalent_wavevectors": 4, "frequency_cm-1": 38, "speed_km_per_s": 4.3, "lifetime_ps": 58, "percent_of_heat": 0.9}, {"branch": 2, "at": "q = (1/11, 0, 0)", "equivalent_wavevectors": 2, "frequency_cm-1": 29, "speed_km_per_s": 4.4, "lifetime_ps": 99, "percent_of_heat": 0.8}], "heat_capacity_weighted_anharmonic_linewidth_percent_of_frequency": 0.55, "cubic_forces_at_classical_thermal_displacements_percent_of_harmonic": 13, "four_phonon_percent_of_heat_carrying_phonons_scattering": 3, "tunnelling_percent_of_conductivity": 1}, "ground_state": {"method": "r²SCAN+U", "program": "dft", "energy_above_hull_meV_per_atom": 6, "magnetic_order": "none"}, "notes_on_the_results": {"notes": ["The direction of the lowest principal value lies 1° from the normal to a and b.", "The conductivity would be 3% higher without four-phonon scattering, and 2% lower in the relaxation-time approximation.", "Our own correction for the longest sound waves, which phono3py's mesh samples poorly, gives 6% of the conductivity.", "By the fitted force constants, the lowest optical mode at Γ is 101 cm⁻¹, moving the atoms mostly along a, with 66% of its kinetic energy on La, 24% on Co (18% on Co2) and 11% on O; and the lowest mode of the waves that double the cell, at the zone-boundary point q = (1, 0, 0) ≡ (0, 1, 0), is 63 cm⁻¹, moving the atoms mostly along a, with 83% of its kinetic energy on La. A mode can be low because its atoms are heavy, so these shares needn't show which atom is held most loosely.", "A separate calculation of its harmonic spectrum, by frozen waves, found no imaginary mode at its own wavevectors."]}, "run_times": {"this_property": ["Drawing of randomly displaced supercells: 1 s on 4 vCPUs (AMD EPYC).", "r²SCAN+U single point, 138 runs: from 14 s (30 atoms, 2×2×2 k-mesh) to 37 s (50 atoms, 9 k-points) on 4 vCPUs (AMD EPYC), summing to 56 min.", "r²SCAN+U single point, 8 runs (50 atoms, 12 k-points): 12 to 13 s each on 16 vCPUs (AMD EPYC), summing to 1.7 min.", "r²SCAN+U DFPT permittivity and Born charges with their ground state (10 atoms, 180 k-points, further k-points of its own for the field's response): 21 s on 16 vCPUs (AMD EPYC).", "phono3py and FourPhonon, phonon Boltzmann transport with three-phonon scattering and randomly sampled four-phonon processes, after a fit of force constants to given forces (10 atoms, 990 three-phonon q-points): 5.6 min on 16 vCPUs (AMD EPYC).", "Together these used 5.8 vCPU-hours."]}}